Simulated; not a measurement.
{"formula": "MoPdPt", "space_group": "Pmmm", "property": "orbital make-up of the electronic states", "method": {"name": "r²SCAN, with Löwdin's projections of the states", "program": "our DFT code", "known_error": "In our tests on 61 crystals, our DFT code and VASP agreed within 0.05 eV on a centre and 1 point on a share nine times in ten, but another choice of orbitals often changes a share by 10 to 60% of itself, and typically moves a centre by 0.1 eV, or by 0.3 for an early metal's d and 0.7 for a metal's p."}, "notes": ["Our DFT code projects the states on free atoms' orbitals, made orthogonal by Löwdin's method, and our own script averages over energy, so counts and shares are approximate.", "A shell's centre is the mean energy of the middle 80% of its filled states, over all its element's atoms, and its marks are the means around their 10% and 90% points. Its count includes its share of the bonds, so a formally empty shell has one too.", "Energies are from the Fermi level, and states are counted down to −12 eV, or −17 for Mo 4d. A shell may have gaps between its marks, so its centre is a mean and needn't be a level. Weight in a distant band can pull a mark far out, and the centre too.", "Densities of states are of both spins, and are converged to about 5%, except beside narrow peaks and in dips. Those at the Fermi level are averaged over about 0.1 eV, so beside a steep edge they take in its tail.", "The rest of the states lies in shells that aren't named, such as most elements' outer s, or in no orbital, as between the atoms. Most metals' empty p shells aren't projected on, so their neighbours' counts and shares take in part of that weight.", "These states are calculated without spin–orbit coupling, which would split Pt 5d."], "structure": {"cell": {"a": 2.753, "b": 3.945, "c": 8.257}, "sites": [["Mo", "1a", 0, 0, 0], ["Mo", "1h", 0.5, 0.5, 0.5], ["Pd", "2q", 0, 0, 0.337], ["Pt", "2t", 0.5, 0.5, 0.166]], "relaxed_in": "r²SCAN", "starting_structure": "a calculated one from the Open Quantum Materials Database"}, "values": {"filled_shells": {"Mo 4d": {"electrons_per_atom": 5.1, "centre_eV": -2.94, "lower_mark_eV": -6.0, "upper_mark_eV": -0.5}, "Pd 4d": {"electrons_per_atom": 9.1, "centre_eV": -3.69, "lower_mark_eV": -5.8, "upper_mark_eV": -1.6}, "Pt 5d": {"electrons_per_atom": 8.8, "centre_eV": -4.03, "lower_mark_eV": -6.2, "upper_mark_eV": -1.5}}, "states_at_the_fermi_level_per_eV_per_atom": 0.61, "mean_states_per_eV_per_atom_in_ranges_from_the_fermi_level": {"−1.5 to 0 eV": 0.74, "−0.3 to 0 eV": 0.61, "0 to 0.3 eV": 0.59, "0 to 1.5 eV": 0.9}, "shares_at_the_fermi_level_percent": {"Mo 4d": 56, "Pt 5d": 18, "Pd 4d": 16, "the rest": 10}, "states_at_the_fermi_level_per_eV_per_atom_of_its_element": {"Mo 4d": 1.03, "Pd 4d": 0.29, "Pt 5d": 0.33}}, "ground_state": {"method": "r²SCAN", "program": "our DFT code", "energy_above_hull_meV_per_atom": 8, "magnetic_order": "none"}, "notes_on_the_results": {"notes": ["Within 1.5 eV of the Fermi level the density of states, per eV and atom and averaged over about 0.1 eV, is highest (1.22) at the upper end of that range. Within 1.5 eV of the Fermi level it is lowest (0.57) at +0.40 eV.", "The remaining notes are on the crystal's structure and ground state.", "The crystal lies 8 meV per atom above another structure of this formula, one from OQMD in space group Imm2."]}, "run_times": {"this_property": ["Our DFT code, r²SCAN single point with density of states (6 atoms, 585 k-points, 3,264-point k-mesh for the density of states): 17 s on 16 vCPUs (Intel Xeon)."]}}